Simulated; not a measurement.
{"formula": "CrFeRh", "space_group": "P-6m2", "property": "altermagnetism and spin splitting", "method": {"name": "r²SCAN", "program": "dft", "known_error": "Its classing of a given order agreed with a second analysis for all 137 antiferromagnets in our tests, so it is as sure as the calculated order and structure."}, "notes": ["In the calculated order, spins are opposed in all of the Cr–Fe pairs at 2.39 Å and in all of the Cr–Cr pairs at 2.62 Å. The real crystal's pattern can be another.", "The remaining notes are on the crystal's structure and ground state.", "r²SCAN puts the magnetic metals Cr, Fe and Co too low in energy beside many of their compounds, so one that has been made can seem unstable, most of all where that element is among its competing phases.", "r²SCAN can give a metal moments that are too large, or that the real one lacks, and can choose the wrong order.", "r²SCAN's large moments on Cr made several metals' volumes over 5% too large in our tests."], "structure": {"cell": {"a": 4.148, "c": 2.625}, "sites": [["Cr", "1a", 0, 0, 0], ["Fe", "1c", "1/3", "2/3", 0], ["Rh", "1f", "2/3", "1/3", 0.5]], "relaxed_in": "r²SCAN", "starting_structure": "a calculated one from the Alexandria database"}, "values": {"is_altermagnet": false, "largest_spin_moment_within_a_sphere_μB": 2.88}, "ground_state": {"method": "r²SCAN", "program": "dft", "energy_above_hull_meV_per_atom": 139, "magnetic_order": "antiferromagnetic"}, "notes_on_the_results": {"notes": ["It isn't an altermagnet, since a translation takes one spin's atoms to the other's, which makes the two spins' bands the same at every k-point. None of the orders that were searched is one."]}}